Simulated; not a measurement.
{"formula": "TmMgSn", "space_group": "I4/mmm", "property": "relaxed structure and formation energy", "method": {"name": "r²SCAN", "program": "our DFT code", "known_error": "On compounds of trivalent lanthanides with 4f in the core in our tests, it missed measured volumes by 1.5% and five formation enthalpies by 0.1 eV per atom on average. Its competing phases and elements may have used one too. Put on one zero, their energies agreed within 0.13 meV per atom in nine of ten, but about one magnetic run in fifty ended in another state."}, "notes": ["A learned potential took the relaxation's first steps, and DFT finished it. No distortion of lower symmetry was looked for, except any that an order of spins or orbitals brings, so the crystal may be unstable against one.", "The values with spin–orbit coupling rest on a further run, with no atom moved. All the others leave it out. The coupling's change in the states at the Fermi level is from a coarse mesh of k-points, which in our tests left it up to 0.06 per eV per atom off.", "The hull is built from a list of measured and predicted phases of these elements, in the same method. Most of those were relaxed by a learned potential and then loosely by DFT, which in a few left the potential's cell as it was.", "The states at the Fermi level are averaged over about 0.1 eV.", "Tm is calculated as trivalent, with its 4f electrons held in the core, so their moment and levels are left out. Its PAW file is pslibrary's, regenerated with an added f projector that was set by agreement with VASP.", "Its values with spin–orbit coupling are our DFT code's without it, plus the changes that VASP finds in r²SCAN, since our DFT code can't add it with our PAW files that hold 4f electrons in the core."], "caution": "Some of these results are doubtful; see the notes after them.", "structure": {"cell": {"a": 4.341, "c": 15.713}, "sites": [["Tm", "4e", 0, 0, 0.1667], ["Mg", "4c", 0, 0.5, 0], ["Sn", "4e", 0, 0, 0.3627]], "relaxed_in": "r²SCAN", "before_relaxation": {"source": "a calculated one from the Materials Project", "space_group": "I4/mmm", "cell": {"a": 4.341, "c": 15.722}, "sites": [["Tm", "4e", 0, 0, 0.1677], ["Mg", "4c", 0, 0.5, 0], ["Sn", "4e", 0, 0, 0.363]]}}, "values": {"formation_energy_eV_per_atom": -0.614, "energy_above_hull_meV_per_atom": 0, "band_gap_eV": 0.0, "states_at_fermi_level_per_eV_per_atom": 0.3, "unenhanced_sommerfeld_coefficient_mJ_per_K2_per_mol_of_atoms": 0.71, "density_g_per_cm3": 7.0, "volume_Å3_per_atom": 24.68, "magnetic_order_without_4f_moments": "none", "formation_energy_with_spin_orbit_eV_per_atom": -0.614, "band_gap_with_spin_orbit_eV": 0.0, "states_at_fermi_level_with_spin_orbit_per_eV_per_atom": 0.3, "dimensions_of_bonding": 3, "is_polar": false, "nearest_neighbours_Å": {"Mg–Sn": 3.06, "Tm–Sn": 3.08}, "neighbours": {"Tm": "5 Sn (1 at 3.08 and 4 at 3.10 Å) and 4 Mg at 3.40 Å", "Mg": "4 Sn at 3.06 Å, 4 Mg at 3.07 Å and 4 Tm at 3.40 Å", "Sn": "4 Mg at 3.06 Å and 5 Tm (1 at 3.08 and 4 at 3.10 Å)"}, "lowest_mixture_of_other_formulas": [{"formula": "Tm2MgSn2", "space_group": "P4/mbm", "share_of_atoms": 0.556, "formation_energy_eV_per_atom": -0.653, "structure_is_by_analogy": true}, {"formula": "TmMg2Sn", "space_group": "P4/mmm", "share_of_atoms": 0.444, "formation_energy_eV_per_atom": -0.425, "structure_is_from": "Alexandria"}], "energy_above_that_mixture_meV_per_atom": -62}, "measured": ["The measured magnetic order is antiferromagnetic, in an incommensurate modulated pattern, by neutron diffraction, on a powder (Lemoine et al., Journal of Magnetism and Magnetic Materials, 2011). The calculation holds the 4f electrons of Tm in the core, and so leaves out their moments.", "A real order can be non-collinear, or repeat over a longer distance than any of the few arrangements that are calculated."], "notes_on_the_results": {"notes": ["The formation energy is relative to hcp Tm (with weak ferromagnetic 5d moments in r²SCAN; another order or stacking of that metal may lie slightly lower), hcp Mg and grey Sn.", "Learned potentials relaxed some other structures of this formula and put them higher, and DFT didn't calculate them, so one may still be lower. The nearest are in space groups Pnma and P6_3/mmc, and are estimated to lie about 40 and 120 meV per atom higher.", "The relaxed crystal is itself among the listed phases, one from the Materials Project, and the Materials Project or the COD lists a sample in its space group.", "Formation energies here have false steps from one lanthanide to the next. The energy above the hull mostly cancels these steps. r²SCAN puts grey tin, the reference for Sn, about 0.1 eV per atom too far below white tin, the metal (against the real difference in Mehl et al., arXiv:2010.07168). So a metal's formation energy can be about 0.1 eV too high for each Sn atom, as our fit to measured intermetallics also finds, with a wide scatter. That changes its energy above the hull only where elemental Sn is a competing phase. These calculations overstate the lanthanides' contraction. In our r²SCAN tests against measured cells, insulators' volumes were typically 2% too large with Pr or Nd and 1 to 2% too small with Dy to Tm, against 0.5% too large with Y, La or Lu.", "No lower state came from starting with parallel spins.", "Its electrons could fill whole bands, but these overlap the next by at least 1.09 eV.", "In r²SCAN the crystal came out without moments, but a metal with much Tm can have a lower state with weak 5d moments, as the element has. Its formation energy, and any height above the hull, would then be slightly too high."]}, "run_times": {"relaxation_and_ground_state": ["The learned potential PET-OMat, first guess at the structure, which DFT may not use (6 atoms): 12 s on 4 vCPUs (Intel Xeon).", "Our DFT code, r²SCAN single point, 5 runs (6 atoms): from 5 s (64 k-points, spin-polarised) to 10 s (243 k-points, spin-polarised, light settings) on 4 vCPUs (AMD EPYC), summing to 40 s.", "Our DFT code, r²SCAN relaxation (6 atoms, 243 k-points, 5 steps): 13 s on 4 vCPUs (AMD EPYC).", "Our DFT code, r²SCAN single point with band energies (6 atoms, 400 k-points, bands at 172 k-points): 20 s on 4 vCPUs (AMD EPYC)."]}}